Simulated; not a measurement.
{"formula": "RbLaCdCl6", "space_group": "P-31c", "property": "orbital make-up of the electronic states", "method": {"name": "r²SCAN+rVV10, with Löwdin's projections of the states", "program": "our DFT code", "known_error": "In our tests on 61 crystals, our DFT code and VASP agreed within 0.05 eV on a centre and 1 point on a share nine times in ten, but another choice of orbitals often changes a share by 10 to 60% of itself, and typically moves a centre by 0.1 eV, or by 0.3 for an early metal's d and 0.7 for a metal's p."}, "notes": ["Our DFT code projects the states on free atoms' orbitals, made orthogonal by Löwdin's method, and our own script averages over energy, so counts and shares are approximate.", "A shell's centre is the mean energy of the middle 80% of its filled states, over all its element's atoms, and its marks are the means around their 10% and 90% points. Its count includes its share of the bonds, so a formally empty shell has one too.", "In our tests against measurement (in arXiv:1505.05245 and arXiv:2007.11150), r²SCAN put the d states of Zn and Cd 1.6 to 3.2 eV too high.", "Energies are from the valence-band top, and states are counted down to −12 eV, or −17 for Rb 4p, La 5d, Cd 4d and Cl 3p. A shell may have gaps between its marks, so its centre is a mean and needn't be a level. Weight in a distant band can pull a mark far out, and the centre too.", "The shares of the highest filled and the lowest empty state are means over any states that are degenerate with them. Those within 0.3 eV can differ, since a flatter band nearby can outweigh that state.", "The rest of the states lies in shells that aren't named, such as most elements' outer s, or in no orbital, as between the atoms. At the lowest empty state it is so large that the named shells are a poor description. Most metals' empty p shells aren't projected on, so their neighbours' counts and shares take in part of that weight.", "The d shell of La is wide enough to take in part of the neighbours' states, so its weight in the filled states can be too high.", "The f shell of La is empty in the free atom, so its count is mixed in from other states, and its weight in the filled states depends much on the projection.", "r²SCAN puts the empty f levels of La too low, so their share of the lowest empty states can be too high.", "These states are calculated without spin–orbit coupling, which would split Rb 4p.", "The remaining notes are on the crystal's structure and ground state.", "The gap of a halide in r²SCAN+rVV10 is typically 25 to 35% too narrow, by our tests."], "values": {"filled_shells": {"Rb 4p": {"electrons_per_atom": 6.0, "centre_eV": -8.02, "lower_mark_eV": -8.0, "upper_mark_eV": -8.0}, "La 5d": {"electrons_per_atom": 1.5, "centre_eV": null, "lower_mark_eV": null, "upper_mark_eV": -0.6}, "La 4f": {"electrons_per_atom": 0.2, "centre_eV": -0.55, "lower_mark_eV": -1.5, "upper_mark_eV": -0.2}, "Cd 4d": {"electrons_per_atom": 10.0, "centre_eV": -6.06, "lower_mark_eV": -6.2, "upper_mark_eV": -5.7}, "Cl 3p": {"electrons_per_atom": 5.6, "centre_eV": -0.87, "lower_mark_eV": -2.1, "upper_mark_eV": -0.1}}, "shares_within_0.3_eV_of_the_valence_band_top_percent": {"Cl 3p": 95, "Cd 4d": 3, "La 4f": 1, "the rest": 1}, "shares_within_0.3_eV_of_the_conduction_band_bottom_percent": {"La 4f": 82, "La 5d": 5, "Cl 3p": 1, "the rest": 11}, "shares_of_the_highest_filled_state_percent": {"Cl 3p": 94, "Cd 4d": 5, "the rest": 1}, "shares_of_the_lowest_empty_state_percent": {"La 4f": 19, "La 5d": 15, "Cl 3p": 5, "the rest": 61}}, "structure": {"cell": {"a": 7.09, "c": 13.617}, "sites": [["Rb", "2b", 0, 0, 0], ["La", "2c", "1/3", "2/3", 0.25], ["Cd", "2d", "2/3", "1/3", 0.25], ["Cl", "12i", 0.0171, 0.3823, 0.6364]], "relaxed_in": "r²SCAN+rVV10", "starting_structure": "a calculated one from the Alexandria database"}, "ground_state": {"method": "r²SCAN+rVV10", "program": "our DFT code", "energy_above_hull_meV_per_atom": 87, "magnetic_order": "none"}, "notes_on_the_results": {"notes": ["Part of La 5d lies far down, among the s bands, which pull its lower mark down to −13.2 eV, and can pull its centre too, which comes out at −3.08 eV, so neither is given as a value.", "The highest energy at which Rb 4p holds most of the states is −7.99 eV, and the next band begins 1.80 eV above that."]}, "run_times": {"this_property": ["Our DFT code, r²SCAN+rVV10 single point with density of states (18 atoms, 48 k-points, 324-point k-mesh for the density of states): 58 s on 16 vCPUs (Intel Xeon)."]}}